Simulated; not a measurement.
{"formula": "Cr2Ni9Al", "space_group": "P4/mmm", "property": "relaxed structure and formation energy", "method": {"name": "r²SCAN", "program": "dft", "known_error": "On magnetic metals in our tests, it missed measured formation enthalpies by 0.08 eV per atom and volumes by 2% on average. Its competing phases and elements may have used any of our builds. Put on one zero, their energies agreed within 0.13 meV per atom in nine of ten, but about one magnetic run in fifty ended in another state."}, "notes": ["A learned potential took the relaxation's first steps, and DFT finished it. No distortion of lower symmetry was looked for, except any that an order of spins or orbitals brings, so the crystal may be unstable against one.", "The hull is built from a list of measured and predicted phases of these elements, in the same method. Most of those were relaxed by a learned potential and then loosely by DFT, which in a few left the potential's cell as it was.", "In our tests the cohesive energies of 22 transition metals missed by 0.4 eV per atom on average, and a compound carries its elements' errors in proportion.", "The states at the Fermi level are averaged over about 0.1 eV.", "A label such as Ni1 counts that element's sites, in the structure's order.", "The formation energy is relative to antiferromagnetic bcc Cr, ferromagnetic fcc Ni and fcc Al.", "Our list of phases has no other structure of this formula, so none was compared.", "r²SCAN puts the magnetic metals Cr, Fe and Co too low in energy beside many of their compounds, so one that has been made can seem unstable, most of all where that element is among its competing phases. In our tests, the formation energies of CoSb, Co₂P, Zr₂Co, HfCo₂, FeGe, FeSi and Cr₃Si lay about 0.1 to 0.2 eV per atom above measured ones, but those of Pt's alloys with Cr or Fe (CrPt₃, FePt, FePt₃ and Fe₃Pt) lay about as far below.", "r²SCAN can give a metal moments that are too large, or that the real one lacks, and can choose the wrong order."], "structure": {"cell": {"a": 3.52, "c": 10.617}, "sites": [["Cr", "2g", 0, 0, 0.3329], ["Ni", "1c", 0.5, 0.5, 0], ["Ni", "2e", 0, 0.5, 0.5], ["Ni", "2h", 0.5, 0.5, 0.332], ["Ni", "4i", 0, 0.5, 0.1665], ["Al", "1a", 0, 0, 0]], "relaxed_in": "r²SCAN", "before_relaxation": {"source": "a calculated one from the Alexandria database", "space_group": "P4/mmm", "cell": {"a": 3.549, "c": 10.668}, "sites": [["Cr", "2g", 0, 0, 0.3321], ["Ni", "1c", 0.5, 0.5, 0], ["Ni", "2e", 0, 0.5, 0.5], ["Ni", "2h", 0.5, 0.5, 0.3336], ["Ni", "4i", 0, 0.5, 0.1692], ["Al", "1a", 0, 0, 0]]}}, "values": {"formation_energy_eV_per_atom": -0.125, "energy_above_hull_meV_per_atom": 16, "cohesive_energy_eV_per_atom": 4.5, "band_gap_eV": 0.0, "states_at_fermi_level_per_eV_per_atom": 0.98, "unenhanced_sommerfeld_coefficient_mJ_per_K2_per_mol_of_atoms": 2.31, "density_g_per_cm3": 8.32, "volume_Å3_per_atom": 10.96, "magnetic_order": "ferrimagnetic", "kind_of_order_is_decided_in_this_method": true, "net_moment_μB_per_formula_unit": 3.49, "dimensions_of_bonding": 3, "is_polar": false, "nearest_neighbours_Å": {"Cr–Ni": 2.49, "Ni–Al": 2.49, "Ni–Ni": 2.49}, "neighbours": {"Cr": "12 Ni (8 at 2.49 and 4 at 2.50 Å) [cuboctahedron]", "Ni1": "4 Al at 2.49 Å and 8 Ni at 2.49 Å [cuboctahedron]", "Ni2": "8 Ni (4 at 2.49 and 4 at 2.51 Å) and 4 Cr at 2.50 Å [cuboctahedron]", "Ni3": "8 Ni (4 at 2.49 and 4 at 2.51 Å) and 4 Cr at 2.49 Å [cuboctahedron]", "Ni4": "8 Ni at 2.49 Å, 2 Cr at 2.49 Å and 2 Al at 2.49 Å [cuboctahedron]", "Al": "12 Ni at 2.49 Å [cuboctahedron]"}, "shortest_distances_of_other_pairs_Å": {"Cr–Cr": 3.52, "Al–Al": 3.52, "Cr–Al": 3.53}, "lowest_mixture_of_other_formulas": [{"formula": "Ni", "share_of_atoms": 0.5}, {"formula": "Ni3Al", "space_group": "Pm-3m", "share_of_atoms": 0.333, "formation_energy_eV_per_atom": -0.424, "structure_is_from": "the Materials Project"}, {"formula": "Cr", "share_of_atoms": 0.167}], "energy_above_that_mixture_meV_per_atom": 16}, "notes_on_the_results": {"notes": ["The relaxed crystal is itself among the listed phases, one from Alexandria."]}, "run_times": {"relaxation_and_ground_state": ["The learned potential PET-OMat, first guess at the structure, which DFT may not use (12 atoms): 7 s on 4 vCPUs (AMD EPYC).", "r²SCAN single point, 6 runs (12 atoms): from 11 s (324 k-points, light settings) to 23 s (324 k-points, spin-polarised, light settings) on 4 vCPUs (AMD EPYC), summing to 1.9 min.", "r²SCAN single point, 14 runs (spin-polarised): from 12 s (12 atoms, 726 k-points) to 3.0 min (48 atoms, 96 k-points, light settings) on 16 vCPUs (AMD EPYC), summing to 9.5 min.", "r²SCAN relaxation, 2 runs (spin-polarised): 12 s (12 atoms, 288 k-points, 5 steps) and 31 s (24 atoms, 144 k-points, 7 steps) on 16 vCPUs (AMD EPYC).", "r²SCAN single point with band energies (12 atoms, 800 k-points, bands at 164 k-points, spin-polarised): 31 s on 16 vCPUs (AMD EPYC).", "Together these used 3.0 vCPU-hours."]}}